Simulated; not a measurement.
{"formula": "Zn3In2F8", "space_group": "C2/m", "property": "Seebeck coefficient against doping and temperature", "of": {"carriers": "holes"}, "method": {"name": "Boltzmann equation at a constant relaxation time, on HSE06's bands with spin–orbit coupling, as our own script fitted them to its levels and r²SCAN's", "program": "The DFT code and BoltzTraP2 26.3.1", "known_error": "In our only tests with gaps over 1 eV in r²SCAN, on three oxides and TiCoSb, whose gaps reach 2.2 eV, it fell short of all 14 measured coefficients, typically by a third."}, "notes": ["BoltzTraP2 interpolated the bands from 450 k-points that symmetry leaves distinct, and misses further points near the edges by about 1 meV.", "Each mass is that of one parabolic band with as many holes and the same conductivity or Seebeck coefficient.", "The values without an axis are for grains of all orientations side by side. In so low a symmetry the axes are the conductivity's principal ones, which are found anew at each doping and temperature.", "While one sign of carrier conducts, the coefficient depends on how the relaxation time changes with energy, and not on its length. The second set of values has scattering in proportion to the density of states, which in doped crystals missed measurements by more, nearly always falling short, and sometimes had the wrong sign.", "The highest power factor is sought among the dopings of 10¹⁷ to 10²¹ per cm³ that give the coefficient the carriers' own sign, and leave the Fermi level within 0.5 eV of the gap.", "Doping only moves the Fermi level in the static crystal's bands, which is crude at 10²¹ per cm³. Phonon drag and polarons are left out, and whether the crystal can be so doped or so heated isn't calculated.", "The remaining notes are on the crystal's structure and ground state.", "The gap of a halide in r²SCAN+rVV10 is typically 25 to 35% too narrow, by our tests."], "structure": {"cell": {"a": 14.21, "b": 6.067, "c": 5.247, "beta": 108.76}, "sites": [["Zn", "2a", 0, 0, 0], ["Zn", "4h", 0, 0.257, 0.5], ["In", "4i", 0.3077, 0, 0.8385], ["F", "4i", 0.0761, 0, 0.399], ["F", "4i", 0.4137, 0, 0.5643], ["F", "8j", 0.0788, 0.2413, 0.8953]], "relaxed_in": "r²SCAN+rVV10", "starting_structure": "a calculated one from the Alexandria database"}, "values": {"net_doping_per_cm3": [1e+18, 1e+19, 1e+20, 1e+21], "seebeck_coefficient_microvolt_per_K": {"300 K": [593, 395, 201, 54], "600 K": [670, 471, 275, 98], "900 K": [712, 514, 317, 129]}, "seebeck_coefficient_with_scattering_by_density_of_states_microvolt_per_K": {"300 K": [562, 364, 172, 31], "600 K": [633, 435, 239, 70], "900 K": [676, 478, 281, 99]}, "seebeck_coefficient_by_axis_microvolt_per_K": {"best conducting": {"300 K": [593, 396, 202, 60], "600 K": [675, 477, 281, 106], "900 K": [721, 523, 326, 140]}, "second": {"300 K": [586, 388, 194, 44], "600 K": [656, 458, 261, 86], "900 K": [696, 497, 300, 113]}, "third": {"300 K": [626, 427, 230, 56], "600 K": [693, 495, 296, 94], "900 K": [721, 523, 324, 118]}}, "conductivity_over_relaxation_time_1e18_per_ohm_m_s": {"300 K": [0.018, 0.18, 1.8, 16], "600 K": [0.017, 0.17, 1.7, 15], "900 K": [0.015, 0.15, 1.5, 14]}, "conductivity_over_relaxation_time_by_axis_1e18_per_ohm_m_s": {"best conducting": {"300 K": [0.028, 0.28, 2.8, 25], "600 K": [0.027, 0.27, 2.6, 24], "900 K": [0.025, 0.25, 2.5, 23]}, "second": {"300 K": [0.022, 0.22, 2.2, 16], "600 K": [0.019, 0.19, 1.9, 15], "900 K": [0.016, 0.16, 1.6, 13]}, "third": {"300 K": [0.0043, 0.044, 0.47, 5.4], "600 K": [0.0051, 0.051, 0.52, 5.0], "900 K": [0.005, 0.05, 0.5, 4.5]}}, "fermi_level_below_the_valence_band_top_eV": {"300 K": [-0.12, -0.06, 0.01, 0.15], "600 K": [-0.29, -0.17, -0.04, 0.14], "900 K": [-0.48, -0.3, -0.11, 0.12]}, "conductivity_mass_in_electron_masses": {"300 K": [1.5, 1.5, 1.5, 1.8], "600 K": [1.7, 1.7, 1.7, 1.9], "900 K": [1.8, 1.8, 1.9, 2.1]}, "seebeck_mass_in_electron_masses": {"300 K": [2.2, 2.2, 2.1, 1.8], "600 K": [2.0, 2.0, 1.9, 1.8], "900 K": [1.8, 1.8, 1.8, 1.6]}, "highest_power_factor_over_relaxation_time_1e10_W_per_m_K2_s": {"300 K": 7.8, "600 K": 17, "900 K": 24}, "doping_at_that_power_factor_per_cm3": {"300 K": 2e+20, "600 K": 4e+20, "900 K": 6e+20}, "seebeck_coefficient_at_that_power_factor_microvolt_per_K": {"300 K": 153, "600 K": 163, "900 K": 170}, "gap_of_these_bands_eV": 3.44}, "ground_state": {"method": "r²SCAN+rVV10", "program": "dft", "energy_above_hull_meV_per_atom": 62, "magnetic_order": "none"}, "notes_on_the_results": {"notes": ["The bands are r²SCAN's, corrected by a fit to HSE06's own levels at 39 k-points. Near the edges the fit misses a point that is left out of it by about 3 meV, on average.", "The bands have a gap of 3.44 eV, against a gap of 2.90 eV in r²SCAN with spin–orbit coupling.", "Within 0.3 eV of their top, the valence bands have maxima at Γ (one valley)."]}, "run_times": {"this_property": ["r²SCAN single point, 2 runs (13 atoms): 9 s (48 k-points) and 22 s (200 k-points) on 4 vCPUs (AMD EPYC).", "r²SCAN single point with band energies (13 atoms, 48 k-points, bands at 105 k-points): 7 s on 16 vCPUs (AMD EPYC).", "r²SCAN single point with band energies, 2 runs (13 atoms, 48 k-points): 13 s (bands at 30 k-points) and 16 s (bands at 47 k-points) on 4 vCPUs (AMD EPYC).", "r²SCAN+SOC single point with band energies, 8 runs (13 atoms, 48 k-points): from 14 s (bands at 35 k-points) to 35 s (bands at 7 k-points) on 16 vCPUs, summing to 3.4 min.", "Gaussian-process model of a hybrid's correction to the bands, 3 runs: 1 to 2 s each on 4 vCPUs (Intel Xeon), summing to 4 s.", "HSE06+SOC single point with band energies, 2 runs (13 atoms, 16 k-points, light settings): 87 s (bands at 14 k-points) and 91 s (bands at 18 k-points) on 16 vCPUs.", "BoltzTraP2, band interpolation and Boltzmann transport (13 atoms, 4 bands, 450 irreducible k-points): 5 s on 4 vCPUs (Intel Xeon).", "BoltzTraP2, band interpolation and search for valleys (13 atoms, 4 bands, 450 irreducible k-points): 3 s on 4 vCPUs (Intel Xeon).", "Together these used 1.8 vCPU-hours."]}}